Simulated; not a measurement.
{"material": "amorphous As₂₃Ag₂₁Ge₉Se₄₇", "nominal_atomic_percent": {"Ag": 21.0, "As": 23.0, "Ge": 9.0, "Se": 47.0}, "how_its_cells_were_made": "The learned potential PET-MAD-S 1.6 cooled 6 melts of about 100 atoms (starting temperature 1100 K) at 8.3 to 8.6 K/ps, under 1 GPa and with its pressure corrected to DFT's, to 45% of their starting temperature, and then to 300 K in a few ps. VASP, in r²SCAN+rVV10 without spin, then relaxed each glass's atoms and volume at 0 K. The melts were cooled under a load, which was chosen to bring six trial glasses near their measured densities. So fast a quench leaves more disorder than a real glass has, and the composition may really crystallise or unmix.", "cell": "Number 5 of 6. One cell's values scatter about the glass's.", "atoms_in_the_cell": {"Ag": 21, "As": 23, "Ge": 9, "Se": 47}, "structure": {"method": "A learned potential's quench, last relaxed in r²SCAN+rVV10 by our DFT code.", "cubic_cell_side_angstrom": 13.625, "positions_angstrom": {"Ag": [[5.42, 0.11, 3.84], [11.64, 4.16, 11.73], [5.16, 9.83, 5.34], [0.73, 8.17, 4.11], [11.05, 3.41, 9.0], [6.01, 10.79, 7.96], [2.2, 3.34, 8.62], [6.0, 1.8, 1.71], [2.73, 0.78, 9.8], [12.98, 6.23, 2.43], [3.16, 6.25, 11.73], [13.27, 8.71, 11.91], [1.95, 2.03, 12.35], [4.43, 10.1, 11.72], [6.58, 7.07, 3.45], [11.06, 11.27, 2.77], [13.44, 9.28, 9.04], [9.36, 7.8, 9.85], [11.45, 8.41, 3.31], [6.67, 8.11, 8.99], [1.84, 4.68, 0.24]], "As": [[2.23, 11.97, 6.78], [3.58, 5.64, 8.38], [8.25, 11.62, 11.02], [13.09, 1.04, 11.45], [5.13, 3.14, 5.77], [11.5, 10.3, 6.45], [6.44, 4.3, 7.5], [7.65, 10.86, 1.22], [4.83, 10.48, 2.79], [7.04, 3.76, 12.06], [5.76, 12.57, 1.51], [6.87, 10.15, 12.5], [0.33, 13.61, 6.84], [2.31, 1.53, 6.43], [5.71, 5.15, 0.13], [1.95, 10.63, 8.78], [0.42, 12.96, 1.53], [1.69, 2.66, 3.07], [4.16, 12.54, 13.28], [8.67, 5.2, 6.74], [4.27, 5.04, 4.37], [13.06, 6.56, 6.02], [9.42, 4.96, 1.47]], "Ge": [[8.33, 1.6, 6.61], [5.51, 0.58, 11.94], [0.14, 5.7, 9.58], [9.78, 8.71, 0.44], [4.18, 6.74, 6.2], [8.59, 11.99, 5.31], [12.04, 2.54, 1.78], [2.78, 8.5, 1.08], [13.33, 12.18, 11.45]], "Se": [[6.98, 2.18, 8.45], [4.35, 2.36, 11.0], [3.86, 13.62, 7.49], [9.57, 13.27, 7.08], [12.83, 4.32, 0.54], [6.28, 12.13, 5.77], [4.12, 3.62, 0.96], [5.19, 6.23, 10.05], [12.01, 6.64, 10.76], [8.12, 8.08, 12.39], [13.16, 4.5, 7.59], [6.42, 7.52, 6.09], [11.92, 7.89, 0.45], [8.85, 8.36, 2.57], [12.86, 10.38, 4.42], [11.4, 5.96, 4.5], [9.11, 4.84, 12.69], [13.62, 11.19, 0.02], [9.71, 2.65, 2.13], [7.0, 2.16, 4.53], [4.07, 9.63, 9.12], [0.24, 1.3, 8.89], [2.48, 10.58, 2.27], [12.21, 0.51, 0.5], [13.09, 2.15, 3.88], [11.74, 8.09, 7.48], [2.84, 8.61, 5.68], [10.03, 3.2, 6.37], [1.75, 7.23, 8.75], [11.84, 10.7, 10.51], [5.2, 8.45, 1.44], [2.51, 0.46, 0.68], [2.81, 0.74, 4.14], [9.92, 11.14, 0.3], [9.12, 5.36, 9.06], [7.4, 1.57, 13.11], [10.89, 1.71, 10.98], [7.07, 4.71, 2.12], [2.32, 8.61, 12.42], [1.41, 4.34, 11.08], [9.27, 9.76, 5.76], [6.32, 12.81, 10.16], [2.04, 12.05, 10.73], [1.98, 6.64, 2.21], [8.39, 10.19, 9.08], [1.97, 4.35, 4.74], [9.08, 12.94, 3.28]]}}, "density": {"method": "The volume that VASP's r²SCAN+rVV10 gave after the learned potential's quench.", "known_error": "It was about 4% under the measured density in 32 chalcogenide glasses and films.", "g_per_cm3": 5.48}, "thermal_conductivity": {"method": "Calculated by the harmonic theory of Allen and Feldman, in r²SCAN+rVV10 without spin, by our plane-wave PAW DFT code. That relaxed the cell's atoms again at its volume, to 0.003 eV/Å, and found its force constants by perturbation theory, at 420 eV and Γ. They were interpolated to 4×4×4 wavevectors, with the long-ranged forces of the Born charges. A mode's diffusivity sums its couplings to the others by the heat flux, and we gave that sum's delta function a Gaussian's standard deviation of 0.38 meV, which is four spacings of the lower half of the modes. The modes have Bose–Einstein statistics, and the structure is frozen at every temperature. Anharmonicity, the long free paths of sound waves, any electrons' heat and a film's interfaces are left out.", "known_error": "It usually reads low, and it failed its check on changes. For about 35 chalcogenide glasses and films at room temperature, it gave a median of about 0.75 of the measured value, and 0.6 to 1.15 for eight in ten. Most bulk selenides read about 0.7, as did Ge₂Sb₂Te₅, the best-measured film, while one laboratory's films and two Te-rich glasses mostly read high. It followed the changes among bulk Ge–Ga–Se glasses, but among like tellurides it did worse than assuming none. Other temperatures are unchecked, and many such glasses soften or crystallise below 600 K.", "at_300_k_w_per_m_k": 0.174, "along_x_y_and_z_at_300_k_w_per_m_k": [0.176, 0.174, 0.172], "by_temperature_w_per_m_k": {"100 K": 0.158, "150 K": 0.167, "200 K": 0.171, "250 K": 0.173, "300 K": 0.174, "400 K": 0.175, "500 K": 0.176, "600 K": 0.176}}, "dielectric_response": {"method": "Perturbation theory in r²SCAN+rVV10 by our DFT code, on one shifted k-point, with the ions' part from the harmonic modes at Γ. One soft mode can dominate that part in a cell.", "known_error": "These weren't checked against measurements, and defect levels in a quenched cell's gap can inflate them. In 99 chalcogenide cells the electronic constant was a median 6% above that of a method in VASP, and the static one 9%. In this cell, the program warned that the k-points may be too few for this response.", "electronic_dielectric_constant": 10.5, "static_dielectric_constant": 19.8, "mean_born_charges_e": {"Ag": 1.09, "As": 1.17, "Ge": 2.57, "Se": -1.55}}, "run_times": ["r²SCAN+rVV10 relaxation, perturbation theory with a field and Allen–Feldman sums in our DFT code (100 atoms): 5,248 s on 16 vCPUs (AMD EPYC)."]}